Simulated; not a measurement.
{"material": "amorphous Nb₀.₉Ga₀.₁O₂.₄ on monolayer WS₂", "family": "amorphous insulators on monolayer channels", "design": {"channel": "WS2", "host": "Nb", "guest": "Ga", "share": 0.1, "nitrogen": 0}, "what": "one cell of amorphous Nb₀.₉Ga₀.₁O₂.₄", "formula": "Ga3Nb27O72", "method": "Quenched from the melt with the learned potential PET-MAD, which also gave the vibrations, and relaxed with its cell in r²SCAN (our DFT code). The gap with vibrations is from one snapshot, so its difference from the gap at rest is noisy. A gap is at Γ. It passes over one filled level for every 20 anions, and up to as many empty ones that are spread over fewer than ten atoms. Our DFT code is version 0.2.0, and VASP is version 6.6.1, in our patched build r10. PET-MAD gives forces in two ways, as the gradient of its energy and by a quicker direct prediction, which needn't agree with it. This cell was quenched with the gradient, and the glasses in the method's own check against measurements with the direct forces. The optical permittivity is from r²SCAN in VASP.", "check_against_measurements": {"summary": "This method failed its check, against 20 barriers for holes by photoemission on MoS₂ and WS₂ of one or more layers. A change of insulator was 1.31 eV off (root mean square), where 0.5 was allowed and predicting no change gives 1.28. The values were 1.0 eV off, and the worst, one each of TiO₂ and ZnO, 2.5 eV. Three changes of channel on silica were 0.95 eV off, against 0.57. Six conduction edges by internal photoemission were from 0.4 eV too low to 1.4 eV too high. These figures are from before hydrogen was tethered to the anions in the melt. The channel's gap, which the barrier for electrons subtracts, is unchecked, as are the density, the permittivity and the bonds.", "properties": {}}, "caveats": ["By our own rule, a cell is partly crystallised if its cations' strongest Bragg peak is over half a perfect crystal's. Glassy ones have 0.15 to 0.4 of it, and some lie between.", "The hybrid's gaps of these glasses can miss those of real films by about 2 eV either way. Silica's is 9.9 eV against a measured 8.9 (Afanas'ev and Stesmans, 2000)."], "quench_ps": 14.1, "partly_crystallised": false, "density_g_cm3": 4.017, "optical_permittivity_zz": 4.106, "gap_ev": {"r2scan": 3.577, "hse06": 4.602, "dielectric_dependent_pbe0": 5.308, "dielectric_dependent_pbe0_with_vibrations": 5.125}, "cations": {"Ga": {"anions_around": 4.0, "median_bond_angstrom": 1.842}, "Nb": {"anions_around": 5.222, "median_bond_angstrom": 1.942}}, "largest_force_left_ev_angstrom": 0.056, "structure_from_learned_potential": {"lattice_angstrom": [[11.754, 0.0, 0.0], [0.0, 11.754, 0.0], [0.0, 0.0, 11.754]], "sites_fractional": [["Ga", 0.0265, 0.9365, 0.2867], ["O", 0.895, 0.418, 0.7123], ["Nb", 0.6719, 0.6594, 0.5425], ["O", 0.0509, 0.5662, 0.8286], ["Nb", 0.2096, 0.3514, 0.4929], ["O", 0.9976, 0.4552, 0.177], ["O", 0.7147, 0.4562, 0.1172], ["Nb", 0.0759, 0.6305, 0.5103], ["O", 0.0226, 0.7935, 0.5181], ["O", 0.9555, 0.6163, 0.6162], ["O", 0.583, 0.4746, 0.8943], ["Nb", 0.7126, 0.4204, 0.9622], ["O", 0.9342, 0.2238, 0.1092], ["O", 0.3612, 0.5951, 0.8098], ["O", 0.3467, 0.3766, 0.9379], ["Nb", 0.3832, 0.7367, 0.5017], ["Nb", 0.5547, 0.1352, 0.3759], ["Nb", 0.6689, 0.9833, 0.6286], ["Ga", 0.3208, 0.2231, 0.7441], ["Nb", 0.3117, 0.2765, 0.0517], ["O", 0.3324, 0.08, 0.683], ["O", 0.2193, 0.201, 0.8677], ["O", 0.2559, 0.3146, 0.6405], ["O", 0.7241, 0.149, 0.3827], ["O", 0.7074, 0.0909, 0.7382], ["O", 0.0322, 0.6058, 0.3684], ["O", 0.4169, 0.5672, 0.0578], ["O", 0.8477, 0.8324, 0.3528], ["O", 0.9136, 0.0272, 0.2258], ["Nb", 0.0151, 0.6431, 0.1952], ["O", 0.5609, 0.1617, 0.2099], ["O", 0.3823, 0.3479, 0.1805], ["Nb", 0.8296, 0.7662, 0.9846], ["Nb", 0.6086, 0.2109, 0.8193], ["O", 0.2066, 0.7874, 0.7502], ["O", 0.1612, 0.2696, 0.1027], ["O", 0.8687, 0.7291, 0.8345], ["Nb", 0.3164, 0.6506, 0.142], ["Nb", 0.083, 0.1178, 0.8437], ["O", 0.5893, 0.2588, 0.9813], ["Nb", 0.9181, 0.5809, 0.7722], ["O", 0.246, 0.7181, 0.9958], ["O", 0.2288, 0.9365, 0.5271], ["Nb", 0.8347, 0.2808, 0.7077], ["O", 0.7672, 0.284, 0.8754], ["O", 0.8831, 0.9037, 0.034], ["O", 0.3463, 0.4154, 0.4446], ["O", 0.7278, 0.5797, 0.6547], ["O", 0.5792, 0.49, 0.2822], ["Nb", 0.3137, 0.7385, 0.8591], ["O", 0.9473, 0.2402, 0.3325], ["O", 0.7253, 0.6788, 0.0773], ["O", 0.023, 0.0622, 0.976], ["O", 0.814, 0.0108, 0.5528], ["O", 0.9788, 0.0033, 0.43], ["Nb", 0.7057, 0.5943, 0.2172], ["O", 0.7172, 0.6097, 0.4047], ["O", 0.167, 0.596, 0.1645], ["O", 0.3655, 0.9074, 0.831], ["Nb", 0.0427, 0.3166, 0.2117], ["Nb", 0.2737, 0.9341, 0.6939], ["O", 0.5516, 0.0657, 0.8906], ["O", 0.237, 0.6724, 0.505], ["O", 0.3933, 0.8308, 0.623], ["O", 0.8554, 0.6048, 0.2426], ["O", 0.4761, 0.7548, 0.923], ["O", 0.6767, 0.2945, 0.687], ["O", 0.4219, 0.8231, 0.3789], ["Nb", 0.5656, 0.1132, 0.063], ["O", 0.5842, 0.8912, 0.7308], ["Nb", 0.511, 0.8563, 0.2314], ["Ga", 0.4324, 0.5054, 0.9132], ["O", 0.115, 0.4683, 0.5367], ["Nb", 0.888, 0.0742, 0.0798], ["O", 0.1255, 0.0017, 0.7488], ["Nb", 0.885, 0.8665, 0.4905], ["O", 0.8809, 0.2295, 0.558], ["O", 0.149, 0.3429, 0.3298], ["O", 0.3932, 0.144, 0.0489], ["Nb", 0.241, 0.0528, 0.4209], ["O", 0.4691, 0.2581, 0.7728], ["O", 0.3902, 0.0887, 0.3844], ["Nb", 0.5472, 0.8902, 0.8913], ["O", 0.6912, 0.8517, 0.9285], ["O", 0.366, 0.7989, 0.173], ["O", 0.3666, 0.5748, 0.2835], ["O", 0.0464, 0.7937, 0.2351], ["O", 0.6013, 0.7324, 0.2417], ["O", 0.1756, 0.1827, 0.4787], ["O", 0.9545, 0.6782, 0.0535], ["Nb", 0.8749, 0.1404, 0.4272], ["O", 0.5722, 0.0571, 0.5331], ["O", 0.532, 0.9448, 0.0806], ["Nb", 0.4398, 0.4293, 0.3073], ["O", 0.7313, 0.0895, 0.0557], ["O", 0.9628, 0.1924, 0.7773], ["O", 0.8195, 0.5132, 0.9034], ["O", 0.1659, 0.0091, 0.2892], ["O", 0.733, 0.8166, 0.5662], ["O", 0.5074, 0.6404, 0.5333], ["O", 0.5144, 0.2855, 0.3846], ["O", 0.5767, 0.972, 0.3121]]}, "structure_after_r2scan": {"lattice_angstrom": [[11.762, -0.057, -0.155], [-0.057, 11.716, -0.097], [-0.155, -0.097, 11.61]], "sites_fractional": [["Ga", 0.0285, 0.9398, 0.2879], ["O", 0.8939, 0.4133, 0.7139], ["Nb", 0.6745, 0.6575, 0.5466], ["O", 0.0481, 0.5687, 0.8301], ["Nb", 0.2142, 0.358, 0.4992], ["O", 0.996, 0.4572, 0.1752], ["O", 0.7153, 0.4552, 0.1211], ["Nb", 0.0758, 0.6316, 0.515], ["O", 0.0252, 0.7926, 0.5173], ["O", 0.9503, 0.6159, 0.6149], ["O", 0.5813, 0.4756, 0.8929], ["Nb", 0.7106, 0.4216, 0.9634], ["O", 0.9353, 0.2217, 0.1091], ["O", 0.3557, 0.589, 0.8001], ["O", 0.3488, 0.3724, 0.9292], ["Nb", 0.3831, 0.7343, 0.4945], ["Nb", 0.558, 0.1424, 0.3803], ["Nb", 0.6737, 0.9803, 0.6297], ["Ga", 0.3217, 0.2255, 0.7522], ["Nb", 0.3087, 0.2758, 0.0448], ["O", 0.3225, 0.0816, 0.6869], ["O", 0.2211, 0.1979, 0.8761], ["O", 0.2628, 0.3215, 0.648], ["O", 0.7271, 0.1528, 0.384], ["O", 0.7189, 0.0828, 0.7463], ["O", 0.0355, 0.6008, 0.3699], ["O", 0.4139, 0.5655, 0.0535], ["O", 0.8411, 0.8339, 0.3525], ["O", 0.9102, 0.0318, 0.2343], ["Nb", 0.0157, 0.6422, 0.1979], ["O", 0.5616, 0.1636, 0.2119], ["O", 0.3791, 0.3515, 0.178], ["Nb", 0.8265, 0.7625, 0.9858], ["Nb", 0.6129, 0.2057, 0.8172], ["O", 0.2002, 0.7828, 0.7389], ["O", 0.1607, 0.2734, 0.1001], ["O", 0.8649, 0.7289, 0.8338], ["Nb", 0.3158, 0.6509, 0.1374], ["Nb", 0.0827, 0.1123, 0.8526], ["O", 0.5921, 0.2582, 0.9806], ["Nb", 0.9143, 0.5792, 0.7712], ["O", 0.2434, 0.7134, 0.9868], ["O", 0.2252, 0.941, 0.5221], ["Nb", 0.8377, 0.2732, 0.7065], ["O", 0.7654, 0.2858, 0.8735], ["O", 0.8796, 0.9014, 0.0405], ["O", 0.3497, 0.4229, 0.4489], ["O", 0.7265, 0.5755, 0.6604], ["O", 0.5758, 0.4938, 0.2812], ["Nb", 0.3087, 0.7332, 0.8496], ["O", 0.9517, 0.2431, 0.3322], ["O", 0.7229, 0.6764, 0.0777], ["O", 0.0251, 0.0551, 0.9841], ["O", 0.8137, 0.0101, 0.5479], ["O", 0.9842, 0.002, 0.4342], ["Nb", 0.7054, 0.5956, 0.2206], ["O", 0.7216, 0.6071, 0.4085], ["O", 0.1665, 0.5984, 0.1619], ["O", 0.3603, 0.9037, 0.8286], ["Nb", 0.0454, 0.32, 0.2115], ["Nb", 0.2669, 0.9332, 0.6903], ["O", 0.5517, 0.0638, 0.8866], ["O", 0.2375, 0.6708, 0.5025], ["O", 0.3874, 0.8301, 0.6179], ["O", 0.856, 0.6093, 0.2444], ["O", 0.4736, 0.7488, 0.9126], ["O", 0.6802, 0.2792, 0.6777], ["O", 0.4176, 0.8269, 0.3742], ["Nb", 0.5633, 0.1138, 0.0626], ["O", 0.582, 0.8888, 0.7261], ["Nb", 0.5107, 0.8577, 0.2319], ["Ga", 0.431, 0.5048, 0.907], ["O", 0.1167, 0.4703, 0.5452], ["Nb", 0.8857, 0.072, 0.0824], ["O", 0.1212, 0.9961, 0.7545], ["Nb", 0.886, 0.866, 0.4913], ["O", 0.8926, 0.2246, 0.5583], ["O", 0.1526, 0.3497, 0.3312], ["O", 0.3929, 0.1451, 0.0479], ["Nb", 0.243, 0.0601, 0.4203], ["O", 0.4742, 0.254, 0.769], ["O", 0.3925, 0.0962, 0.3883], ["Nb", 0.5447, 0.8865, 0.8878], ["O", 0.6876, 0.8479, 0.9282], ["O", 0.3669, 0.8006, 0.1631], ["O", 0.367, 0.5812, 0.284], ["O", 0.0462, 0.7945, 0.2417], ["O", 0.6029, 0.7357, 0.2449], ["O", 0.1775, 0.1892, 0.4803], ["O", 0.9522, 0.6777, 0.0547], ["Nb", 0.8809, 0.1392, 0.4219], ["O", 0.5783, 0.062, 0.5375], ["O", 0.531, 0.9458, 0.0767], ["Nb", 0.4371, 0.4339, 0.3084], ["O", 0.73, 0.0901, 0.0568], ["O", 0.9626, 0.1877, 0.7868], ["O", 0.8171, 0.5143, 0.9048], ["O", 0.1656, 0.0179, 0.285], ["O", 0.7389, 0.8144, 0.5716], ["O", 0.5109, 0.6437, 0.5286], ["O", 0.5188, 0.2923, 0.3884], ["O", 0.575, 0.9766, 0.3129]]}, "run_times": ["r²SCAN and HSE06 on the channel in our DFT code, 2 runs (3 to 12 atoms): 22 to 28 s each on 16 vCPUs (AMD EPYC, Intel Xeon).", "melt and quench of the film with PET-MAD, 16 runs (121 atoms): 772 to 2,103 s each on 4 vCPUs (AMD EPYC, Intel Xeon).", "relaxation of the sheet on the film with PET-MAD and D3, 16 runs (157 atoms): 383 to 589 s each on 4 vCPUs (AMD EPYC, Intel Xeon).", "r²SCAN+rVV10 relaxation of the stack in our DFT code, 16 runs (157 atoms): 59 to 190 s each on 16 vCPUs (AMD EPYC, Intel Xeon).", "melt, quench and vibrations of the glass with PET-MAD, on its energy's gradient, 6 runs (102 atoms): 3,285 to 3,329 s each on 4 vCPUs (AMD EPYC).", "r²SCAN relaxation of the glass in our DFT code, 6 runs (102 atoms): 168 to 467 s each on 16 vCPUs (AMD EPYC, Intel Xeon).", "levels of the glass in our DFT code, once with HSE06 and twice with dielectric-dependent PBE0, 6 runs (102 atoms): 267 to 766 s each on 16 vCPUs (AMD EPYC, Intel Xeon)."]}